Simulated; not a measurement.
{"formula": "TcI2Cl2", "space_group": "Immm", "property": "effective masses", "method": {"name": "r²SCAN+rVV10 without spin–orbit coupling or phonons, as the bare bands' conductivity masses, averaged over each edge's carriers at 300 K", "program": "The DFT code and BoltzTraP2 26.3.1"}, "notes": ["A carrier's mass is the harmonic mean over directions.", "The distance to the next band is the least at one k-point, among the states within 0.1 eV of the edge.", "Spin–orbit coupling on its heavy atoms can change the masses markedly.", "The moments are held in their order, which a real crystal may have lost at 300 K. Another order, even of nearly the same energy, can halve or double a heavy mass.", "Coordinates of k are in the reciprocal axes of the conventional cell.", "The remaining notes are on the crystal's structure and ground state.", "Without a U, the gap in r²SCAN+rVV10 of a compound with moments on an open d shell can be several times too narrow.", "r²SCAN+rVV10 can choose the wrong magnetic order, or give one to a crystal that really has none."], "caution": "Some of these results are doubtful; see the notes after them.", "structure": {"cell": {"a": 7.388, "b": 8.098, "c": 9.371}, "sites": [["Tc", "4e", 0.2144, 0, 0], ["I", "4i", 0, 0, 0.2311], ["I", "4j", 0.5, 0, 0.1923], ["Cl", "8n", 0.226, 0.2869, 0]], "relaxed_in": "r²SCAN+rVV10", "starting_structure": "a calculated one from the Alexandria database"}, "values": {"electron_mass_mₑ": 3.5, "electron_masses_by_direction_mₑ": {"along a": 1.3, "along c": 18, "along b": 24}, "electron_density_of_states_mass_mₑ": 6.4, "effective_density_of_conduction_states_at_300_K_per_cm3": 4e+20, "conduction_bottom_at": "Γ", "distance_to_the_next_conduction_band_of_its_spin_eV": 0.07, "hole_mass_mₑ": 1.9, "hole_masses_by_direction_mₑ": {"along b": 1.1, "along a": 2.9, "along c": 3.0}, "hole_density_of_states_mass_mₑ": 2.4, "effective_density_of_valence_states_at_300_K_per_cm3": 9.1e+19, "valence_top_at": "zone-boundary point k = (0, 0, 1)", "distance_to_the_next_valence_band_of_its_spin_eV": 0.18}, "ground_state": {"method": "r²SCAN+rVV10", "program": "dft", "energy_above_hull_meV_per_atom": 11, "magnetic_order": "antiferromagnetic"}, "notes_on_the_results": {"notes": ["HSE06 puts the conduction bottom at zone-boundary point k = (0.5, 0, 0.5), so the electrons' masses may differ from these.", "The gap of these bands, 0.91 eV, is well under HSE06's, 1.70, so their edges may be other states than the real ones, or have other shapes."], "on_the_method": {"known_error": "We have no test on magnets or on bands as narrow as its electrons', whose masses depend strongly on the functional, and whose real carriers often hop as small polarons."}}, "run_times": {"this_property": ["r²SCAN+rVV10 single point with band energies, 5 runs (10 atoms, 5×5×5 k-mesh, spin-polarised): from 27 s (bands at 38 k-points) to 58 s (bands at 320 k-points) on 16 vCPUs (Intel Xeon), summing to 3.4 min.", "BoltzTraP2, band interpolation and Boltzmann transport (10 atoms, 12 bands, 503 irreducible k-points): 8 s on 4 vCPUs (Intel Xeon).", "Together these used 55 vCPU-minutes."]}}